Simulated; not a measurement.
{"formula": "Ba7In2P", "space_group": "C2/c", "property": "magnetic ground state among collinear orders", "method": {"name": "r²SCAN", "program": "dft", "known_error": "On metals with no moment on V to Ni or in an f shell in our tests, it told rightly whether a magnet has a net moment or is an antiferromagnet in 4 of 7, gave moments to 7 of 18 that have no magnetic order, and made weak magnets' moments several times too large. Its competing phases and elements may have used any of our builds. Put on one zero, their energies agreed within 0.13 meV per atom in nine of ten, but about one magnetic run in fifty ended in another state."}, "notes": ["The moments are spins alone, and a site's is that within a sphere whose radius is about 0.4 of its atom's shortest bond.", "A label such as Ba1 counts that element's sites, in the structure's order."], "caution": "Some of these results are doubtful; see the notes after them.", "structure": {"cell": {"a": 18.523, "b": 8.48, "c": 12.193, "beta": 111.82}, "sites": [["Ba", "4e", 0, 0.1469, 0.25], ["Ba", "8f", 0.1003, 0.2696, 0.6243], ["Ba", "8f", 0.132, 0.2338, 0.0089], ["Ba", "8f", 0.1921, 0.412, 0.3498], ["In", "8f", 0.2066, -0.0046, 0.841], ["P", "4e", 0, 0.5333, 0.25]], "relaxed_in": "r²SCAN", "starting_structure": "a calculated one from the Alexandria database"}, "values": {"magnetic_order": "ferromagnetic", "kind_of_order_is_decided_in_this_method": true, "net_moment_μB_per_formula_unit": 0.92, "magnetisation_T": 0.024, "site_moments_μB": {"Ba1": 0.04, "Ba2": 0.03, "Ba3": 0.03, "In": 0.04}, "spin_polarisation_at_fermi_level_percent": -36, "list_of_orders": [{"order": "parallel spins", "energy_meV_per_magnetic_atom": 0}, {"order": "no moments", "energy_meV_per_magnetic_atom": 7.8}]}, "ground_state": {"method": "r²SCAN", "program": "dft", "energy_above_hull_meV_per_atom": 78}, "notes_on_the_results": {"notes": ["By their coarse meshes of k-points, the list's energies can be several meV off.", "The polarisation is averaged over about 0.1 eV, and is negative since it favours the minority spin.", "DFT often gives a metal weak moments that the real one lacks, so this one's may not be real.", "This is the lowest state found from ten collinear starts. The list's distances and energies, per magnetic atom, are from rougher runs with fewer k-points, on the structure relaxed from parallel spins. With the two compared states relaxed and with the full k-points, the best other state lies 6.4 meV per magnetic atom higher. Most of the moment lies outside the spheres of the atoms that count as magnetic, so these energies aren't couplings between those atoms' spins. The atoms that count as magnetic here are 5/7 of the Ba and all of the In."]}}